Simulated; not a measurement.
{"formula": "GaCr3VTe8", "space_group": "R3m", "property": "relaxed structure and formation energy", "method": {"name": "r²SCAN+rVV10", "program": "dft", "known_error": "On compounds with a large volume per atom in our tests, it missed measured formation enthalpies by 0.06 eV per atom and volumes by 1.7% on average. Its competing phases and elements may have used any of our builds. Put on one zero, their energies agreed within 0.13 meV per atom in nine of ten, but about one magnetic run in fifty ended in another state."}, "notes": ["A learned potential took the relaxation's first steps, and DFT finished it. No distortion of lower symmetry was looked for, except any that an order of spins or orbitals brings, so the crystal may be unstable against one.", "The hull is built from a list of measured and predicted phases of these elements, in the same method. Most of those were relaxed by a learned potential and then loosely by DFT, which in a few left the potential's cell as it was.", "In our tests the cohesive energies of 22 transition metals missed by 0.4 eV per atom on average, and a compound carries its elements' errors in proportion.", "The states at the Fermi level are averaged over about 0.1 eV.", "A label such as Te1 counts that element's sites, in the structure's order.", "Our list of phases has no other structure of this formula, so none was compared.", "r²SCAN+rVV10 can give a metal moments that are too large, or that the real one lacks, and can choose the wrong order."], "caution": "Some of these results are doubtful; see the notes after them.", "structure": {"cell": {"a": 7.923, "c": 19.185}, "sites": [["Ga", "3a", 0, 0, 0], ["Cr", "9b", 0.1568, 0.8432, 0.4583], ["V", "3a", 0, 0, 0.6056], ["Te", "3a", 0, 0, 0.3743], ["Te", "3a", 0, 0, 0.8635], ["Te", "9b", 0.1505, 0.8495, 0.7075], ["Te", "9b", 0.1645, 0.8355, 0.2031]], "relaxed_in": "r²SCAN+rVV10", "before_relaxation": {"source": "a calculated one, made by putting other elements into a structure from the Materials Project or the Crystallography Open Database and relaxing it with the learned potential PET-OMat", "space_group": "R3m", "cell": {"a": 7.967, "c": 19.026}, "sites": [["Ga", "3a", 0, 0, 0], ["Cr", "9b", 0.1568, 0.8432, 0.4582], ["V", "3a", 0, 0, 0.5957], ["Te", "3a", 0, 0, 0.3743], ["Te", "3a", 0, 0, 0.8609], ["Te", "9b", 0.1465, 0.8535, 0.7061], ["Te", "9b", 0.1626, 0.8374, 0.2017]]}}, "values": {"formation_energy_eV_per_atom": -0.443, "energy_above_hull_meV_per_atom": 20, "cohesive_energy_eV_per_atom": 3.46, "band_gap_eV": 0.0, "states_at_fermi_level_per_eV_per_atom": 0.15, "unenhanced_sommerfeld_coefficient_mJ_per_K2_per_mol_of_atoms": 0.34, "density_g_per_cm3": 6.2, "volume_Å3_per_atom": 26.74, "magnetic_order": "ferromagnetic", "kind_of_order_is_decided_in_this_method": true, "net_moment_μB_per_formula_unit": 9.98, "formation_energy_with_spin_orbit_eV_per_atom": -0.44, "band_gap_with_spin_orbit_eV": 0.0, "states_at_fermi_level_with_spin_orbit_per_eV_per_atom": null, "dimensions_of_bonding": 3, "is_polar": true, "nearest_neighbours_Å": {"Ga–Te": 2.62, "V–Te": 2.67, "Cr–Te": 2.69}, "neighbours": {"Ga": "4 Te (1 at 2.62 and 3 at 2.63 Å) [GaTe₄ tetrahedron]", "Cr": "6 Te (3 at 2.69, 2 at 2.78 and 1 at 2.79 Å) [CrTe₆ octahedron, angles 80 to 96°]", "V": "6 Te (3 at 2.67 and 3 at 2.84 Å) [VTe₆ octahedron, angles 78 to 97°]", "Te1": "3 Cr at 2.69 Å", "Te2": "1 Ga at 2.62 Å and 3 Cr at 2.79 Å", "Te3": "1 Ga at 2.63 Å, 2 Cr at 2.78 Å and 1 V at 2.84 Å", "Te4": "1 V at 2.67 Å and 2 Cr at 2.69 Å"}, "shortest_distances_of_other_pairs_Å": {"Cr–V": 3.55, "Cr–Cr": 3.73}, "lowest_mixture_of_other_formulas": [{"formula": "GaCrTe3", "space_group": "Pnma", "share_of_atoms": 0.385, "formation_energy_eV_per_atom": -0.42, "structure_is_by_analogy": true}, {"formula": "Cr5Te8", "space_group": "C2/m", "share_of_atoms": 0.25, "formation_energy_eV_per_atom": -0.442, "structure_is_from": "the Materials Project"}, {"formula": "Cr3VTe6", "space_group": "R-3", "share_of_atoms": 0.192, "formation_energy_eV_per_atom": -0.499, "structure_is_from": "our own calculations"}, {"formula": "VTe2", "space_group": "Pa-3", "share_of_atoms": 0.173, "formation_energy_eV_per_atom": -0.547, "structure_is_by_analogy": true}], "energy_above_that_mixture_meV_per_atom": 20}, "notes_on_the_results": {"notes": ["The values with spin–orbit coupling rest on a further run, with no atom moved and the spins started along c. All the others leave it out. The states vary steeply with energy near the Fermi level, so their average can be far from the density at that level itself.", "Through its 4 Te, Ga shares corners with 9 Cr and 3 V. Through its 6 Te, Cr shares edges with 4 Cr and 2 V, and corners with 3 Ga. Through its 6 Te, V shares edges with 6 Cr, and corners with 3 Ga.", "The formation energy is relative to α-Ga, antiferromagnetic bcc Cr, bcc V and trigonal Te.", "The V ions lie on a symmetry axis and, by a rough count from the net moment, may have their d level partly filled, and no run started from a Jahn–Teller distortion that alternates from ion to ion. So r²SCAN+rVV10 could have missed a gap that needs such a distortion, or an order of the orbitals or charges.", "It has no gap, as the valence and conduction bands overlap, by at least 0.46 eV.", "With spin–orbit coupling it has no gap, as the valence and conduction bands, of both spins together, overlap by at least 0.23 eV. Without it there is none, as they touch."]}, "run_times": {"relaxation_and_ground_state": ["r²SCAN+rVV10 single point (13 atoms, 3×3×3 k-mesh, spin-polarised): 21 s on 4 vCPUs (AMD EPYC).", "r²SCAN+rVV10 single point, 11 runs (spin-polarised): from 12 s (13 atoms, 128 k-points, light settings) to 50 s (26 atoms, 196 k-points) on 16 vCPUs (AMD EPYC), summing to 5.2 min.", "r²SCAN+rVV10 relaxation, 2 runs (spin-polarised): 39 s (13 atoms, 5×5×5 k-mesh, 7 steps) and 47 s (26 atoms, 64 k-points, 5 steps) on 16 vCPUs (AMD EPYC).", "r²SCAN+rVV10 single point (13 atoms, 5×5×5 k-mesh, spin-polarised, light settings): 48 s on 16 vCPUs (AMD EPYC).", "r²SCAN+rVV10 single point with band energies, 3 runs (13 atoms, 7×7×7 k-mesh, spin-polarised): from 49 s (bands at 15 k-points) to 61 s (bands at 91 k-points) on 16 vCPUs (AMD EPYC), summing to 2.7 min.", "r²SCAN+rVV10 single point with density of states (13 atoms, 4×4×4 k-mesh, 8×8×8 k-mesh for the density of states, spin-polarised): 28 s on 16 vCPUs (AMD EPYC).", "r²SCAN+rVV10+SOC single point with density of states (13 atoms, 4×4×4 k-mesh, 8×8×8 k-mesh for the density of states): 5.7 min on 16 vCPUs (AMD EPYC).", "r²SCAN+rVV10+SOC single point with band energies (13 atoms, 4×4×4 k-mesh, bands at 16 k-points): 2.8 min on 16 vCPUs (AMD EPYC).", "Together these used 5.1 vCPU-hours."]}}